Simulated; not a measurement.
{"formula": "HfCo2", "space_group": "Fd-3m", "property": "shifts of the vibrations at Γ with pressure", "method": {"name": "harmonic modes at Γ, from force constants by displacements in r²SCAN, in cells with 2% less and more volume, with the shape and atoms relaxed, in the same magnetic order", "program": "The DFT code, with our own scripts for the modes and their slopes", "known_error": "In our only test on a metal, Sb, the slope was nearly twice the measured one, while in 14 insulators without moments, half of 62 measured slopes, all under 10 cm⁻¹ per GPa, were met within 0.4."}, "notes": ["A Grüneisen parameter is −d ln ν/d ln V, and a slope is that times the frequency over the bulk modulus, both at zero pressure and 0 K.", "In our tests, two codes' Grüneisen parameters differed by up to 0.15 for lines above 170 cm⁻¹, and mostly by up to 0.4 for those from 90 to 150, and none under 90 was compared. For a line near 90 cm⁻¹ that pressure softens fast, they were −5.9 and −4.4.", "In our tests on 20 non-magnetic metals in r²SCAN, 1.5 times the k-points along each axis changed the highest line's Grüneisen parameter by 3% or less in 18, and by 10 and 14% in the other two.", "The k-points can move a metal's low modes far: in our tests a denser mesh raised one by half in one metal, and made a large imaginary one real in another.", "The values leave out spin–orbit coupling.", "The remaining notes are on the crystal's structure and ground state.", "r²SCAN puts the magnetic metals Cr, Fe and Co too low in energy beside many of their compounds, so one that has been made can seem unstable, most of all where that element is among its competing phases.", "r²SCAN can give a metal moments that are too large, or that the real one lacks, and can choose the wrong order."], "caution": "Some of these results are doubtful; see the notes after them.", "values": {"highest_mode_slope_cm-1_per_GPa": 3.5, "highest_mode_gruneisen_parameter": 1.9, "least_gruneisen_parameter_of_modes_from_50_cm-1": 1.0, "modes": [{"frequency_cm-1": 118, "symmetry": "T1u", "allowed_in": "infrared", "gruneisen_parameter": 1.9, "slope_cm-1_per_GPa": 1.2, "kinetic_energy_and_motion": "Co 63%, Hf 37%"}, {"frequency_cm-1": 137, "symmetry": "T2g", "allowed_in": "Raman", "gruneisen_parameter": 1.8, "slope_cm-1_per_GPa": 1.3, "kinetic_energy_and_motion": "Hf 100%"}, {"frequency_cm-1": 160, "symmetry": "T2u", "allowed_in": "neither Raman nor infrared", "gruneisen_parameter": 1.0, "slope_cm-1_per_GPa": 0.9, "kinetic_energy_and_motion": "Co 100%"}, {"frequency_cm-1": 257, "symmetry": "T1u", "allowed_in": "infrared", "gruneisen_parameter": 1.88, "slope_cm-1_per_GPa": 2.6, "kinetic_energy_and_motion": "Co 97%"}, {"frequency_cm-1": 259, "symmetry": "Eu", "allowed_in": "neither Raman nor infrared", "gruneisen_parameter": 1.38, "slope_cm-1_per_GPa": 1.9, "kinetic_energy_and_motion": "Co 100%"}, {"frequency_cm-1": 344, "symmetry": "A2u", "allowed_in": "neither Raman nor infrared", "gruneisen_parameter": 1.9, "slope_cm-1_per_GPa": 3.5, "kinetic_energy_and_motion": "Co 100%"}], "bulk_modulus_GPa": 184}, "measured": ["Measured: bulk modulus 167 GPa."], "structure": {"origin_choice": 2, "cell": {"a": 6.89}, "sites": [["Hf", "8a", 0.125, 0.125, 0.125], ["Co", "16d", 0.5, 0.5, 0.5]], "relaxed_in": "r²SCAN", "starting_structure": "a measured one from the Crystallography Open Database"}, "ground_state": {"method": "r²SCAN", "program": "dft", "energy_above_hull_meV_per_atom": 22, "magnetic_order": "ferromagnetic"}, "notes_on_the_results": {"notes": ["If it's really a metal, free electrons largely hide the infrared lines.", "A separate calculation of its harmonic spectrum, by frozen waves, found no imaginary mode at its own wavevectors.", "The remaining notes are on the crystal's structure and ground state.", "Learned potentials relaxed some other structures of this formula and put them higher, and DFT didn't calculate them, so one may still be lower."]}, "run_times": {"this_property": ["r²SCAN relaxation in a fixed cell, 3 runs (6 atoms, 10×10×10 k-mesh, spin-polarised, 1 step): 7 to 8 s each on 16 vCPUs (AMD EPYC), summing to 23 s.", "r²SCAN finite-difference Γ-point phonons with their ground state, 3 runs (6 atoms, 10×10×10 k-mesh, spin-polarised): 82 to 99 s each on 16 vCPUs (AMD EPYC), summing to 4.5 min.", "Together these used 78 vCPU-minutes."]}}